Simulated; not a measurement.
{"formula": "Na3SbS4", "space_group": "P-42_1c", "property": "formation and cohesive energy", "units": {"formation energy": "eV per atom", "cohesive energy": "eV per atom"}, "notes": ["The measured volume is a single paper's, mostly at room temperature, and other papers' can differ from it by 1 or 2%.", "These energies are for 0 K, without zero-point motion, and without spin–orbit coupling unless their method names it.", "The starting structure is a measured one from the Crystallography Open Database, with 16 atoms in the primitive cell.", "A method without structure_from relaxed the crystal itself. Its time sums all of its runs on this crystal, with any search of magnetic orders. A method with structure_from starts from that ground state, whose runs its time leaves out, and so does one with relaxed_again_from, which then relaxes the crystal by its own method. Runs on elements and free atoms, which many crystals share, are mostly left out too. Machines differ, so like runs' times can differ severalfold. K-points are counted before symmetry."], "calculated": {"the local density approximation": [{"method": "LDA", "program": "our DFT code", "notes": ["Its PAW files were made for PBE, and in tests two programs' LDA formation energies typically differed by 0.01 eV per atom, and by 0.02 in oxides."], "values": {"formation energy": -0.793}, "volume_above_measured_percent": -8.7, "vCPU_hours": 0.069, "longest_run": "Our DFT code, LDA single point with band energies (16 atoms, 36 k-points, bands at 42 k-points): 20 s on 4 vCPUs (AMD EPYC)"}], "GGAs": [{"method": "BLYP", "program": "our DFT code", "values": {"formation energy": -0.828}, "volume_above_measured_percent": 19.9, "vCPU_hours": 0.11, "longest_run": "Our DFT code, BLYP relaxation (16 atoms, 36 k-points, 10 steps): 27 s on 4 vCPUs (AMD EPYC)", "notes_on_the_results": {"notes": ["Its relaxed structure has space group I-42m."]}}, {"method": "PBE", "program": "our DFT code", "values": {"formation energy": -0.774}, "volume_above_measured_percent": 3.1, "vCPU_hours": 0.069, "longest_run": "Our DFT code, PBE relaxation (16 atoms, 36 k-points, 7 steps): 20 s on 4 vCPUs (AMD EPYC)"}, {"method": "PBEsol", "program": "our DFT code", "values": {"formation energy": -0.776}, "volume_above_measured_percent": -3.2, "vCPU_hours": 0.066, "longest_run": "Our DFT code, PBEsol relaxation (16 atoms, 36 k-points, 6 steps): 14 s on 4 vCPUs (AMD EPYC)"}, {"method": "revPBE", "program": "our DFT code", "values": {"formation energy": -0.745}, "volume_above_measured_percent": 10.1, "vCPU_hours": 0.07, "longest_run": "Our DFT code, revPBE relaxation (16 atoms, 36 k-points, 8 steps): 22 s on 4 vCPUs (AMD EPYC)"}, {"method": "RPBE", "program": "our DFT code", "values": {"formation energy": -0.744}, "volume_above_measured_percent": 11.5, "vCPU_hours": 0.072, "longest_run": "Our DFT code, RPBE relaxation (16 atoms, 36 k-points, 8 steps): 23 s on 4 vCPUs (AMD EPYC)"}], "GGAs with dispersion forces": [{"method": "BEEF-vdW", "program": "VASP 6.6.1", "values": {"formation energy": -0.817}, "volume_above_measured_percent": 2.8}, {"method": "optB86b-vdW", "program": "VASP 6.6.1", "values": {"formation energy": -0.833}, "volume_above_measured_percent": -2.3}, {"method": "optB88-vdW", "program": "VASP 6.6.1", "values": {"formation energy": -0.87}, "volume_above_measured_percent": -1.0}, {"method": "PBE+D3", "program": "our DFT code", "values": {"formation energy": -0.84}, "volume_above_measured_percent": -5.7, "vCPU_hours": 0.067, "longest_run": "Our DFT code, PBE+D3 single point with band energies (16 atoms, 36 k-points, bands at 42 k-points): 16 s on 4 vCPUs (AMD EPYC)"}, {"method": "rev-vdW-DF2", "program": "VASP 6.6.1", "values": {"formation energy": -0.819}, "volume_above_measured_percent": -1.5}, {"method": "revPBE+D3", "program": "our DFT code", "values": {"formation energy": -0.889}, "volume_above_measured_percent": -8.2, "vCPU_hours": 0.073, "longest_run": "Our DFT code, revPBE+D3 single point with band energies (16 atoms, 36 k-points, bands at 42 k-points): 21 s on 4 vCPUs (AMD EPYC)"}, {"method": "rVV10", "program": "VASP 6.6.1", "values": {"formation energy": -0.831}, "volume_above_measured_percent": -0.5}, {"method": "vdW-DF-cx", "program": "VASP 6.6.1", "values": {"formation energy": -0.82}, "volume_above_measured_percent": -1.9}, {"method": "vdW-DF2", "program": "VASP 6.6.1", "values": {"formation energy": -0.893}, "volume_above_measured_percent": 7.0}, {"method": "vdW-DF3-opt2", "program": "VASP 6.6.1", "values": {"formation energy": -0.816}, "volume_above_measured_percent": -2.9}], "meta-GGAs": [{"method": "LAK", "program": "VASP 6.6.1", "values": {"formation energy": -0.956}, "volume_above_measured_percent": 1.0}, {"method": "MS2", "program": "VASP 6.6.1", "values": {"formation energy": -0.874}, "volume_above_measured_percent": -1.5}, {"method": "OFR2", "program": "VASP 6.6.1", "notes": ["In our tests this functional took one or more elements, which it isn't run on, to energies that seem too low by over 0.1 eV per atom. A compound could do the same."], "values": {"formation energy": -0.833}, "volume_above_measured_percent": -4.1}, {"method": "r²SCAN", "program": "our DFT code", "values": {"formation energy": -0.941, "cohesive energy": 3.14}, "volume_above_measured_percent": -0.2, "vCPU_hours": 0.15, "longest_run": "Our DFT code, r²SCAN relaxation (16 atoms, 36 k-points, 5 steps): 73 s on 4 vCPUs (AMD EPYC 7R43)"}, {"method": "r²SCAN+D3", "program": "our DFT code", "values": {"formation energy": -0.966}, "volume_above_measured_percent": -4.1, "vCPU_hours": 0.11, "longest_run": "Our DFT code, r²SCAN+D3 single point (16 atoms, 36 k-points, spin-polarised): 15 s on 4 vCPUs (AMD EPYC)"}, {"method": "r²SCAN+D4", "program": "our DFT code", "values": {"formation energy": -0.94}, "volume_above_measured_percent": -2.2, "vCPU_hours": 0.077, "longest_run": "Our DFT code, r²SCAN+D4 single point with band energies (16 atoms, 36 k-points, bands at 24 k-points): 18 s on 4 vCPUs (AMD EPYC)"}, {"method": "r²SCAN+rVV10", "program": "our DFT code", "values": {"formation energy": -0.944, "cohesive energy": 3.26}, "volume_above_measured_percent": -2.9, "vCPU_hours": 0.12, "longest_run": "Our DFT code, r²SCAN+rVV10 single point (16 atoms, 36 k-points, spin-polarised): 16 s on 4 vCPUs (AMD EPYC)"}, {"method": "r²SCAN-L", "program": "VASP 6.6.1", "notes": ["In our tests this functional took one or more elements, which it isn't run on, to energies that seem too low by over 0.1 eV per atom. A compound could do the same."], "values": {"formation energy": -0.908}, "volume_above_measured_percent": -2.2}, {"method": "SCAN", "program": "VASP 6.6.1", "values": {"formation energy": -0.919}, "volume_above_measured_percent": -1.9}, {"method": "r²SCAN+rVV10, corrected for spin–orbit coupling", "program": "our DFT code", "structure_from": "r²SCAN+rVV10", "spin_orbit_shift_from": {"formation energy": "r²SCAN+rVV10+SOC in our DFT code"}, "values": {"formation energy": -0.941}, "vCPU_hours": 0.067, "longest_run": "Our DFT code, r²SCAN+rVV10+SOC single point with band energies (16 atoms, 3×3×3 k-mesh, bands at 11 k-points): 15 s on 16 vCPUs (AMD EPYC)"}, {"method": "r²SCAN, corrected for spin–orbit coupling", "program": "our DFT code", "structure_from": "r²SCAN", "spin_orbit_shift_from": {"formation energy": "r²SCAN+SOC in our DFT code"}, "values": {"formation energy": -0.938}, "vCPU_hours": 0.071, "longest_run": "Our DFT code, r²SCAN+SOC single point with band energies (16 atoms, 3×3×3 k-mesh, bands at 10 k-points): 16 s on 16 vCPUs (Intel Xeon)"}], "hybrid functionals": [{"method": "HSE06", "program": "our DFT code", "values": {"formation energy": -0.862}, "volume_above_measured_percent": 1.2, "vCPU_hours": 0.6, "longest_run": "Our DFT code, r²SCAN relaxation (16 atoms, 36 k-points, 5 steps): 73 s on 4 vCPUs (AMD EPYC 7R43)"}, {"method": "HSE06+D3", "program": "our DFT code", "values": {"formation energy": -0.939}, "volume_above_measured_percent": -8.8, "vCPU_hours": 0.63, "longest_run": "Our DFT code, HSE06+D3 relaxation (16 atoms, 3×3×3 k-mesh, 6 steps): 74 s on 16 vCPUs (Intel Xeon)"}, {"method": "HSEsol", "program": "our DFT code", "values": {"formation energy": -0.871}, "volume_above_measured_percent": -3.1, "vCPU_hours": 1.5, "longest_run": "Our DFT code, HSEsol relaxation (16 atoms, 3×3×3 k-mesh, 6 steps): 4.3 min on 16 vCPUs (Intel Xeon)"}, {"method": "PBE0", "program": "our DFT code", "values": {"formation energy": -0.876}, "volume_above_measured_percent": 0.9, "vCPU_hours": 0.67, "longest_run": "Our DFT code, r²SCAN relaxation (16 atoms, 36 k-points, 5 steps): 73 s on 4 vCPUs (AMD EPYC 7R43)"}, {"method": "r²SCAN0", "program": "our DFT code", "values": {"formation energy": -0.98}, "volume_above_measured_percent": -0.8, "vCPU_hours": 0.56, "longest_run": "Our DFT code, r²SCAN relaxation (16 atoms, 36 k-points, 5 steps): 73 s on 4 vCPUs (AMD EPYC 7R43)"}, {"method": "r²SCANh", "program": "our DFT code", "values": {"formation energy": -0.957}, "volume_above_measured_percent": -0.4, "vCPU_hours": 0.33, "H100_GPU_hours": 0.0022, "longest_run": "Our DFT code, r²SCAN relaxation (16 atoms, 36 k-points, 5 steps): 73 s on 4 vCPUs (AMD EPYC 7R43)"}, {"method": "HSE06, corrected for spin–orbit coupling", "program": "our DFT code", "structure_from": "HSE06", "spin_orbit_shift_from": {"formation energy": "r²SCAN+SOC in our DFT code"}, "values": {"formation energy": -0.859}, "vCPU_hours": 0.4, "longest_run": "Our DFT code, HSE06+SOC single point (16 atoms, 3×3×3 k-mesh): 74 s on 16 vCPUs (AMD EPYC)"}]}, "without_a_value": [{"methods": ["B3LYP in our DFT code"], "why": "It ran, and gave no value of this that we count. Its report says: Elemental Sb couldn't be calculated in B3LYP, so there is no formation energy."}, {"methods": ["AM05 in VASP"], "why": "It ran, and gave no value of this that we count. Its report says: Elemental S couldn't be calculated in AM05, so there is no formation energy."}]}